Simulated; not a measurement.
{"formula": "RuAsTe", "space_group": "P2_1/c", "property": "band gap under pressure", "method": {"name": "r²SCAN, from cells of slightly less and more volume with the shape and atoms relaxed, at 0 K", "program": "dft", "known_error": "In our tests of r²SCAN on nine mostly stiff crystals without moments, the gap's dE/d ln V was on average 1.0 eV from the measured one and its dE/dP 7 meV per GPa, though a soft crystal's error per GPa can be many times that."}, "notes": ["The slopes leave out spin–orbit coupling, which can change them."], "caution": "Some of these results are doubtful; see the notes after them.", "structure": {"cell": {"a": 6.396, "b": 6.327, "c": 6.439, "beta": 113.39}, "sites": [["Ru", "4e", 0.215, 0.009, 0.2056], ["As", "4e", 0.1462, 0.1436, 0.8309], ["Te", "4e", 0.344, 0.6247, 0.134]], "relaxed_in": "r²SCAN", "starting_structure": "a calculated one from the Materials Project"}, "values": {"gap_slope_with_pressure_meV_per_GPa": 18.6, "gap_slope_with_log_volume_eV": -2.42, "least_direct_gap_slope_with_log_volume_eV": null, "hydrostatic_bulk_modulus_GPa": 130}, "ground_state": {"method": "r²SCAN", "program": "dft", "energy_above_hull_meV_per_atom": 0, "band_gap_eV": 1.08, "band_gap_with_spin_orbit_eV": 1.04, "magnetic_order": "none"}, "notes_on_the_results": {"notes": ["With 2% less and more volume (steps of 0.02 in ln V), and the shape and atoms relaxed, the pressure changes by +2.74 and −2.48 GPa, which is a bulk modulus of 130 GPa. Each 1% of volume changes a by 0.36%, b by 0.29% and c by 0.31%, and the angles too.", "The r²SCAN gap changes by +49 meV when squeezed and by −48 meV when stretched, so dE/d ln V is −2.42 eV and dE/dP is 18.6 meV per GPa.", "The least direct gap changes by +41 meV when squeezed and by −52 meV when stretched. Those make no single slope. The squeezed side alone gives a dE/d ln V of −2.06 eV and the stretched side −2.59, and neither counts as a result.", "The remaining notes are on the crystal's structure and ground state.", "Without spin–orbit coupling, a narrow gap in r²SCAN of a compound of Sb, Te, Hg or Tl can be too wide as well as too narrow."]}, "run_times": {"this_property": ["r²SCAN relaxation in a fixed cell, 7 runs (12 atoms, 180 k-points): from 16 s (4 steps) to 34 s (6 steps) on 16 vCPUs (AMD EPYC), summing to 2.8 min.", "r²SCAN single point with band energies, 3 runs (12 atoms, 40 k-points, bands at 60 k-points): 18 to 20 s each on 4 vCPUs (AMD EPYC), summing to 58 s.", "Together these used 48 vCPU-minutes."]}}